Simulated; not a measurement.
{"material": "amorphous SiO₂/largely crystalline HfO₂ with an oxide layer of 75% In and 25% Ti", "family": "dipole layers between amorphous silica and largely crystalline hafnia", "design": {"dopant": "In", "codopant": "Ti", "share": 25}, "added_cations_1e14_per_cm2": {"In": 5.44, "Ti": 1.81}, "method": "Learned potentials made this structure. NEP89 quenched the two films, and PET-MAD relaxed them, and then, with every mass set to 25 u, melted the middle of the stack at 5000 K, held it at 3200 K for 4.5 ps, cooled it to 1400 K in 9 ps and then to 100 K, and relaxed it. r²SCAN at 500 eV (PAW, Γ point, dipole correction) then relaxed it for up to 12 steps, towards 0.12 eV/Å. Atoms tagged 0 stayed where the potentials put them, and those tagged 2 moved as one body. The undoped stacks' and crystalline oxides' values were calculated beforehand in the DFT code, with the same PAW files. A threshold shift is the vacuum step of a blank, which is the same stack with a layer of HfO₂, less this stack's.", "check_against_measurements": "This method missed its check: for six elements, differences between mean shifts were 0.32 V off, where 0.25 was allowed and predicting no change gives 0.44. That supports a large change's direction, and not its size. The other quantities are unchecked. No measured shift was compared for In. Measured with Ti alone, in other stacks: about +0.25 V for 1 nm of its oxide (Maeng et al., Applied Physics Letters 96, 082905, 2010).", "limits": "There is no silicon channel, gate metal or fixed charge, and the layer was put at the interface by hand. The potentials have no explicit long-range electrostatics. PET-MAD's energies favour large dipoles more than r²SCAN's do, so it probably exaggerates differences between layers. The slab's free faces can set its gap. The melt's height is fixed by an assumed volume for each oxide, which the added thickness mostly repeats.", "note": "This is one small glass. Its step scatters from glass to glass by 0.6 to 1.2 V, depending on the layer, so only the mean of many is a prediction. A state's shares are as the DFT code divides it among the atoms, and another division would give other shares.", "zero_of_the_shifts": "The blank only adds HfO₂ to HfO₂, which should shift nothing, yet its vacuum step lies 0.26 ± 0.05 V from that of the stack with no layer, for an unknown cause. So the zero of these shifts is unsure by about that much, and those from the blank were mostly more negative than the measured ones. This layer's mean shift is negative from the blank and positive from the stack with no layer, so the calculation doesn't show which way it moves a threshold.", "threshold_shift_of_all_cells_V": {"mean": -0.043, "standard_error": 0.065, "cells": 127, "mean_from_the_stack_with_no_layer": 0.22}, "r2SCAN": {"vacuum_step_hafnia_less_silica_eV": -1.921, "slab_gap_eV": 3.056, "highest_filled_state_shares": {"Si": 0.01, "O": 0.96, "Hf": 0.01, "In": 0.01, "Ti": 0.01}, "lowest_empty_state_shares": {"Si": 0.01, "O": 0.22, "Hf": 0.02, "In": 0.08, "Ti": 0.68}, "threshold_shift_V": -0.054, "largest_force_left_eV_per_angstrom": 0.386, "dopants": {"In": {"effective_coordination_number": 4.4, "oxygen_bond_angstrom": 2.124, "share_of_its_oxygens_on_Si": 0.62, "share_of_its_oxygens_on_Hf": 0.42}, "Ti": {"effective_coordination_number": 4.15, "oxygen_bond_angstrom": 1.886, "share_of_its_oxygens_on_Si": 0.5, "share_of_its_oxygens_on_Hf": 0.3}}, "Si_O_Si_bridges": 40, "oxygens_on_one_Si": 17, "O_O_bonds": 0}, "structure_from_the_learned_potentials": {"cell_angstrom": [10.5, 10.5, 29.0], "elements": "Si Si O O O Si O Si Si O O Si O O Si O O O O O O Si O O Si Si Si Si O O O Si O O O O Si O Si O O O O O Si O O O Si O O Si O Si O O Si O O O Si O Si O O O O O Si O Si O O O O Hf O Hf O Hf O O Hf O Hf Hf O O Hf O O O Hf O Hf O Hf O O O Hf O Hf O Hf Hf O Hf O O O O O O O O O O O O Hf O O O O Hf Hf O O Hf O O O Hf Hf Hf O Hf O O Hf O O O O O In In In O O Ti In O In O O Ti O O O In O O O", "tags": "011011000100011110110110101111011001110111111100100100111010000011000100212111112222122221121212211111221112212111212121221212121222212221112211111111111111111111111", "positions_angstrom": [[5.265, 9.789, 6.232], [7.644, 5.696, 9.343], [9.113, 4.81, 13.644], [4.364, 3.748, 6.637], [8.645, 4.968, 10.398], [10.484, 4.115, 13.187], [2.082, 4.79, 7.288], [4.171, 7.804, 8.246], [0.012, 1.104, 6.959], [6.5, 9.605, 9.834], [4.382, 6.175, 7.965], [0.307, 8.926, 5.968], [2.952, 1.602, 7.442], [6.264, 3.34, 13.505], [9.7, 9.056, 11.094], [2.704, 3.256, 15.956], [7.213, 5.365, 15.194], [5.263, 8.869, 7.61], [9.74, 2.396, 10.505], [0.305, 10.153, 10.748], [6.665, 4.502, 8.758], [5.282, 9.09, 10.72], [1.805, 2.932, 9.19], [0.81, 10.486, 6.071], [1.222, 8.858, 12.713], [8.231, 9.89, 6.205], [7.345, 0.684, 16.583], [6.504, 6.845, 12.029], [7.75, 6.946, 13.082], [10.268, 2.52, 13.512], [0.596, 0.721, 8.457], [5.133, 4.15, 12.621], [9.464, 6.916, 15.249], [3.448, 6.298, 5.596], [4.139, 8.991, 5.306], [8.523, 9.864, 11.868], [3.089, 0.212, 11.345], [7.138, 2.5, 10.479], [2.056, 1.378, 8.775], [4.69, 10.468, 11.407], [9.261, 8.209, 9.792], [2.519, 9.256, 11.84], [6.819, 6.594, 10.44], [5.508, 5.718, 12.642], [9.919, 3.982, 10.298], [2.454, 1.47, 12.09], [1.498, 8.148, 5.177], [10.365, 4.466, 8.764], [8.406, 6.125, 14.321], [6.758, 9.815, 5.546], [2.825, 8.132, 7.387], [5.999, 3.316, 9.728], [8.307, 6.558, 8.057], [2.994, 7.885, 5.78], [4.24, 8.167, 9.816], [2.851, 0.414, 9.743], [2.684, 4.337, 14.739], [8.932, 0.849, 6.596], [10.498, 8.001, 12.083], [9.318, 9.075, 5.278], [3.603, 5.219, 6.857], [0.397, 2.699, 6.849], [4.455, 2.186, 7.244], [5.073, 0.924, 6.407], [5.03, 3.76, 11.026], [0.348, 4.382, 11.634], [5.297, 2.321, 8.643], [10.45, 8.149, 7.386], [1.056, 3.74, 7.957], [5.696, 8.225, 12.029], [9.045, 8.014, 8.216], [8.076, 9.159, 7.638], [2.117, 5.762, 23.764], [2.031, 7.184, 19.907], [9.112, 5.762, 23.76], [9.286, 8.916, 18.265], [1.819, 8.098, 14.011], [3.848, 6.094, 19.691], [0.347, 7.467, 17.938], [7.351, 0.64, 19.742], [9.105, 2.952, 23.82], [2.111, 0.511, 23.77], [0.363, 1.803, 23.398], [0.367, 0.55, 21.814], [9.2, 3.426, 18.283], [9.119, 9.641, 22.3], [9.117, 0.513, 23.771], [0.362, 3.276, 22.011], [3.864, 7.051, 23.396], [8.743, 10.315, 16.67], [7.333, 9.462, 18.535], [5.614, 8.201, 23.823], [7.333, 5.947, 19.751], [5.61, 0.511, 23.756], [2.074, 8.703, 18.459], [7.372, 0.544, 21.814], [2.115, 4.389, 22.292], [9.178, 4.699, 20.11], [9.04, 1.949, 19.783], [2.15, 2.011, 19.866], [5.658, 3.376, 18.459], [7.345, 4.55, 18.266], [9.11, 4.387, 22.294], [7.35, 5.798, 21.814], [0.29, 6.095, 19.569], [3.859, 0.795, 19.726], [3.895, 2.196, 18.078], [5.607, 4.391, 22.296], [2.117, 2.954, 23.82], [1.078, 0.829, 15.882], [2.114, 8.204, 23.822], [5.841, 0.082, 16.682], [2.137, 9.962, 20.187], [5.504, 9.938, 20.149], [7.369, 8.522, 22.011], [7.367, 1.775, 17.888], [5.61, 5.759, 23.774], [9.194, 9.92, 20.123], [3.852, 0.542, 21.808], [3.717, 7.435, 18.091], [5.615, 9.633, 22.293], [5.607, 2.952, 23.82], [2.217, 4.65, 19.983], [3.865, 8.518, 22.003], [5.69, 3.244, 16.276], [3.859, 1.802, 23.39], [2.108, 3.391, 18.313], [3.861, 3.266, 21.995], [5.551, 4.65, 20.162], [7.364, 7.051, 23.398], [0.367, 8.522, 22.001], [0.369, 5.799, 21.809], [7.357, 3.272, 22.001], [0.375, 0.919, 19.729], [0.367, 7.055, 23.392], [2.116, 9.64, 22.294], [3.868, 5.795, 21.812], [5.436, 8.822, 18.13], [5.694, 1.939, 19.873], [8.895, 7.189, 19.427], [7.36, 1.805, 23.392], [9.119, 8.201, 23.823], [3.552, 0.221, 14.801], [0.404, 4.741, 18.086], [3.724, 10.003, 18.173], [6.01, 7.618, 16.663], [9.805, 1.586, 15.39], [4.617, 6.248, 16.462], [7.508, 0.615, 10.668], [2.895, 5.818, 15.474], [0.418, 2.267, 18.106], [7.118, 3.513, 15.142], [0.979, 7.022, 15.576], [0.442, 10.029, 18.297], [4.228, 1.591, 16.051], [1.969, 8.704, 16.408], [4.098, 4.814, 18.049], [1.932, 10.028, 15.036], [3.756, 4.029, 13.556], [1.186, 4.663, 14.157], [5.745, 7.166, 19.535], [0.408, 1.336, 11.88], [7.592, 1.502, 15.177], [8.929, 3.342, 16.252], [0.692, 10.228, 13.502]]}, "structure_after_r2SCAN": {"cell_angstrom": [10.5, 10.5, 29.0], "elements": "Si Si O O O Si O Si Si O O Si O O Si O O O O O O Si O O Si Si Si Si O O O Si O O O O Si O Si O O O O O Si O O O Si O O Si O Si O O Si O O O Si O Si O O O O O Si O Si O O O O Hf O Hf O Hf O O Hf O Hf Hf O O Hf O O O Hf O Hf O Hf O O O Hf O Hf O Hf Hf O Hf O O O O O O O O O O O O Hf O O O O Hf Hf O O Hf O O O Hf Hf Hf O Hf O O Hf O O O O O In In In O O Ti In O In O O Ti O O O In O O O", "tags": "011011000100011110110110101111011001110111111100100100111010000011000100212111112222122221121212211111221112212111212121221212121222212221112211111111111111111111111", "positions_angstrom": [[5.265, 9.789, 6.232], [7.644, 5.693, 9.33], [9.236, 4.845, 13.609], [4.364, 3.748, 6.637], [8.64, 4.979, 10.398], [10.691, 4.277, 13.145], [2.082, 4.79, 7.288], [4.171, 7.804, 8.246], [0.012, 1.104, 6.959], [6.571, 9.406, 9.816], [4.382, 6.175, 7.965], [0.307, 8.926, 5.968], [2.952, 1.602, 7.442], [6.518, 3.374, 13.146], [9.643, 9.052, 11.114], [2.968, 3.409, 15.737], [7.311, 5.383, 15.043], [5.263, 8.869, 7.61], [9.838, 2.472, 10.559], [0.533, 9.95, 11.005], [6.665, 4.502, 8.758], [5.293, 9.026, 10.686], [1.812, 2.93, 9.187], [0.81, 10.486, 6.071], [1.136, 9.077, 12.484], [8.231, 9.89, 6.205], [7.831, 0.768, 16.092], [6.543, 6.877, 11.999], [7.829, 6.998, 12.988], [10.677, 2.688, 13.455], [0.596, 0.721, 8.457], [5.261, 4.168, 12.462], [9.624, 6.981, 15.135], [3.448, 6.298, 5.596], [4.139, 8.991, 5.306], [8.584, 10.078, 11.733], [3.26, 0.377, 11.323], [7.204, 2.501, 10.393], [2.056, 1.378, 8.775], [4.864, 10.553, 11.24], [9.297, 8.257, 9.776], [2.712, 9.521, 12.048], [6.819, 6.616, 10.41], [5.576, 5.743, 12.637], [9.963, 4.054, 10.315], [2.617, 1.672, 11.976], [1.498, 8.148, 5.177], [10.365, 4.466, 8.764], [8.52, 6.217, 14.248], [6.758, 9.815, 5.546], [2.825, 8.132, 7.387], [6.038, 3.315, 9.673], [8.307, 6.558, 8.057], [2.994, 7.885, 5.78], [4.189, 8.168, 9.823], [2.856, 0.411, 9.743], [2.966, 4.489, 14.533], [8.932, 0.849, 6.596], [10.353, 8.041, 12.179], [9.318, 9.075, 5.278], [3.603, 5.219, 6.857], [0.397, 2.699, 6.849], [4.455, 2.186, 7.244], [5.073, 0.924, 6.407], [5.057, 3.828, 10.889], [0.427, 4.579, 11.573], [5.297, 2.321, 8.643], [10.45, 8.149, 7.386], [1.056, 3.74, 7.957], [5.673, 8.231, 12.044], [9.045, 8.014, 8.216], [8.076, 9.159, 7.638], [2.659, 5.875, 23.265], [2.558, 7.267, 19.396], [9.654, 5.875, 23.262], [9.794, 8.956, 17.786], [1.834, 8.162, 13.683], [4.433, 6.185, 19.151], [0.895, 7.505, 17.407], [7.847, 0.695, 19.245], [9.648, 3.065, 23.321], [2.653, 0.624, 23.271], [0.906, 1.916, 22.899], [0.909, 0.663, 21.316], [9.721, 3.491, 17.83], [9.661, 9.754, 21.802], [9.659, 0.626, 23.273], [0.905, 3.389, 21.513], [4.406, 7.164, 22.898], [9.293, 10.482, 16.197], [7.869, 9.516, 18.024], [6.156, 8.314, 23.325], [7.883, 6.011, 19.257], [6.152, 0.624, 23.258], [2.657, 8.774, 17.946], [7.914, 0.657, 21.315], [2.657, 4.502, 21.794], [9.722, 4.785, 19.649], [9.559, 2.002, 19.283], [2.647, 2.076, 19.386], [6.192, 3.429, 17.965], [7.892, 4.591, 17.794], [9.652, 4.5, 21.796], [7.892, 5.911, 21.315], [0.85, 6.161, 19.092], [4.383, 0.881, 19.241], [4.404, 2.28, 17.627], [6.149, 4.504, 21.798], [2.659, 3.067, 23.322], [2.038, 0.862, 15.527], [2.656, 8.317, 23.323], [6.361, 0.107, 16.201], [2.68, 10.041, 19.687], [6.04, 10.029, 19.655], [7.911, 8.635, 21.513], [7.805, 1.815, 17.425], [6.152, 5.872, 23.276], [9.718, 9.985, 19.629], [4.394, 0.655, 21.31], [4.302, 7.54, 17.636], [6.157, 9.746, 21.794], [6.149, 3.065, 23.322], [2.773, 4.753, 19.474], [4.408, 8.631, 21.505], [6.113, 3.164, 15.805], [4.401, 1.915, 22.891], [2.594, 3.454, 17.832], [4.404, 3.379, 21.497], [6.106, 4.745, 19.679], [7.906, 7.164, 22.899], [0.909, 8.635, 21.503], [0.911, 5.912, 21.31], [7.899, 3.385, 21.503], [0.898, 0.96, 19.222], [0.909, 7.168, 22.893], [2.658, 9.753, 21.796], [4.411, 5.908, 21.314], [5.964, 8.89, 17.531], [6.208, 2.029, 19.418], [9.465, 7.254, 18.948], [7.902, 1.918, 22.894], [9.662, 8.315, 23.325], [4.23, 0.148, 14.248], [0.91, 4.792, 17.62], [4.249, 10.128, 17.647], [6.485, 7.789, 16.033], [10.625, 1.51, 15.251], [5.369, 6.153, 15.801], [7.253, 0.585, 10.637], [3.43, 5.944, 15.099], [0.924, 2.282, 17.587], [7.549, 3.403, 14.67], [1.262, 7.053, 15.269], [0.958, 10.053, 17.795], [4.58, 1.518, 15.658], [2.602, 8.73, 15.917], [4.743, 4.924, 17.526], [2.583, 9.96, 14.522], [3.903, 3.933, 13.335], [1.416, 4.932, 14.057], [6.352, 7.245, 18.978], [0.551, 1.427, 11.821], [7.98, 1.57, 14.681], [9.445, 3.251, 15.874], [0.759, 10.409, 13.492]]}, "run_times": ["melt and quench of 2 cells with the learned potential PET-MAD, 64 runs (165 atoms): 2,012 to 5,506 s each on 4 vCPUs (AMD EPYC, Intel Xeon).", "r²SCAN relaxation, 127 runs (165 atoms): 102 to 1,129 s each on 16 vCPUs (AMD EPYC, Intel Xeon).", "HSE06 single point, 4 runs (165 atoms): 474 to 1,427 s each on 16 vCPUs (AMD EPYC, Intel Xeon)."]}